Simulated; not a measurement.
{"formula": "Th4GeAsSe2", "space_group": "P2/m", "property": "electric field gradients and quadrupole couplings", "method": {"name": "r²SCAN+rVV10", "program": "dft", "known_error": "In our tests on 74 crystals, 83 quadrupole couplings of various elements lay typically 10% from the measured ones, and within 25% four times in five, though small ones can be far off."}, "notes": ["The gradients are for atoms at rest. Vzz is the tensor's principal value of largest size. A coupling is the size of eQVzz/h, for the isotope's tabulated quadrupole moment Q (Stone, IAEA, INDC(NDS)-0833, 2021). A site's number counts its element's sites in the structure's order.", "Spin–orbit coupling is left out, which can move the gradients at and beside Th. In our tests it moved some heavy elements' by next to nothing, and Bi's in Bi₂Se₃ by over half.", "We haven't compared a gradient at Th1 and Th2 with measurement, so the known error doesn't cover it."], "structure": {"cell": {"a": 7.296, "b": 4.247, "c": 7.35, "beta": 109.65}, "sites": [["Th", "2m", 0.2419, 0, 0.7487], ["Th", "2n", 0.2413, 0.5, 0.2457], ["Ge", "1a", 0, 0, 0], ["As", "1f", 0, 0.5, 0.5], ["Se", "1e", 0.5, 0.5, 0], ["Se", "1g", 0.5, 0, 0.5]], "relaxed_in": "r²SCAN+rVV10", "starting_structure": "a calculated one from the Alexandria database"}, "values": {"sites": {"Th1": {"Vzz_1e21_V_per_m2": -4.1, "asymmetry": 0.42, "isotope": "229Th", "quadrupole_coupling_size_MHz": 308, "highest_NQR_line_MHz": 89.6}, "Th2": {"Vzz_1e21_V_per_m2": 4.1, "asymmetry": 0.66, "isotope": "229Th", "quadrupole_coupling_size_MHz": 309, "highest_NQR_line_MHz": 86.3}, "Ge": {"Vzz_1e21_V_per_m2": 1.13, "asymmetry": 0.49, "isotope": "73Ge", "quadrupole_coupling_size_MHz": 5.37, "highest_NQR_line_MHz": 0.878}, "As": {"Vzz_1e21_V_per_m2": 1.26, "asymmetry": 0.6, "Vzz_axis": "at 55° to its shortest bond (to Th)", "isotope": "75As", "quadrupole_coupling_size_MHz": 9.45, "highest_NQR_line_MHz": 5.0}, "Se1": {"Vzz_1e21_V_per_m2": -1.59, "asymmetry": 0.09}, "Se2": {"Vzz_1e21_V_per_m2": -1.45, "asymmetry": 0.0}}}, "ground_state": {"method": "r²SCAN+rVV10", "program": "dft", "energy_above_hull_meV_per_atom": 0, "magnetic_order": "none"}, "notes_on_the_results": {"notes": ["By Löwdin's projections, As's p orbital along the axis of Vzz holds 1.27 electrons, and the two across it 1.26 each on average. These counts move charge from anions to cations, so they compare only between sites with like neighbours, and to about 0.03 electron. In our tests an imbalance of under 0.2 electron followed the gradient poorly.", "At Th1, Th2, Ge, Se1 and Se2, a coarser mesh of k-points may change the gradient by up to a quarter, or by 0.04 × 10²¹ V/m² where it is small."]}, "run_times": {"this_property": ["r²SCAN+rVV10 single point with electric field gradients, 2 runs (8 atoms): 24 s (864 k-points) and 38 s (1,936 k-points) on 16 vCPUs (Intel Xeon).", "r²SCAN+rVV10 single point (8 atoms, 420 k-points): 17 s on 16 vCPUs (Intel Xeon).", "Together these used 21 vCPU-minutes."]}}